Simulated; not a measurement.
{"formula": "SrYO(BO3)", "space_group": "Pnma", "property": "spin–orbit splittings at the band edges", "method": {"name": "r²SCAN with spin–orbit coupling", "program": "dft", "known_error": "In our tests on 11 semiconductors with no atom heavier than tellurium, r²SCAN's split-off energies were typically 5% under the measured ones (in Carrier and Wei, arXiv:cond-mat/0403409), while its gaps are usually too narrow, and its spin splittings have had only one test against measurement (Sakano et al., arXiv:1205.3005)."}, "notes": ["The bands, and so the gap, were made self-consistent with spin–orbit coupling, with no atom moved.", "The crystal has an inversion, which with time reversal keeps every level twofold, so no band's spins are split.", "Coordinates of k are in the reciprocal axes of the conventional cell.", "The remaining notes are on the crystal's structure and ground state.", "The gap in r²SCAN is typically 20 to 30% too narrow, by our tests."], "structure": {"cell": {"a": 10.925, "b": 3.643, "c": 9.628}, "sites": [["Sr", "4c", 0.0843, 0.25, 0.1561], ["Y", "4c", 0.1097, 0.25, 0.5828], ["B", "4c", 0.2059, 0.25, 0.8645], ["O", "4c", 0.0019, 0.25, 0.3855], ["O", "4c", 0.0786, 0.25, 0.8605], ["O", "4c", 0.2655, 0.25, 0.9907], ["O", "4c", 0.2701, 0.25, 0.7406]], "relaxed_in": "r²SCAN", "starting_structure": "a guess, made by putting other elements into another crystal's structure, and relaxing or resizing it with learned potentials"}, "values": {"r²SCAN_gap_without_the_coupling_eV": 4.8, "r²SCAN_gap_with_the_coupling_eV": 4.8, "valence_top_at": "near k = (0, 0, 0.08)", "conduction_bottom_at": "Γ", "valence_spin_splitting_meV": 0, "valence_spin_splitting_coefficient_α_eV_Å": 0, "conduction_spin_splitting_meV": 0, "conduction_spin_splitting_coefficient_α_eV_Å": 0}, "ground_state": {"method": "r²SCAN", "program": "dft", "energy_above_hull_meV_per_atom": 0, "magnetic_order": "none"}, "notes_on_the_results": {"notes": ["Without the coupling, neither edge is a threefold level that lies clear of the other bands, so no split-off energy is given."]}, "run_times": {"this_property": ["r²SCAN+SOC single point with band energies (28 atoms, 32 k-points, with a search for the band edges over many further k-points): 35 s on 16 vCPUs (AMD EPYC)."]}}